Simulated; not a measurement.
{"formula": "BaSrAuSi3", "space_group": "Fmmm", "property": "electric field gradients and quadrupole couplings", "method": {"name": "r²SCAN", "program": "dft", "known_error": "These runs use's own PAW data, which differ from the ground state's."}, "notes": ["The gradients are for atoms at rest. Vzz is the tensor's principal value of largest size. A coupling is the size of eQVzz/h, for the isotope's tabulated quadrupole moment Q (Stone, IAEA, INDC(NDS)-0833, 2021). A site's number counts its element's sites in the structure's order.", "Spin–orbit coupling is left out, which can move the gradients at and beside Au. In our tests it moved some heavy elements' by next to nothing, and Bi's in Bi₂Se₃ by over half."], "caution": "Some of these results are doubtful; see the notes after them.", "values": {"sites": {"Ba": {"Vzz_1e21_V_per_m2": -4.25, "asymmetry": 0.52, "isotope": "137Ba", "quadrupole_coupling_size_MHz": 24.3, "highest_NQR_line_MHz": 12.7}, "Sr": {"Vzz_1e21_V_per_m2": -2.44, "asymmetry": 0.18, "isotope": "87Sr", "quadrupole_coupling_size_MHz": 18.0, "highest_NQR_line_MHz": 2.99}, "Au": {"Vzz_1e21_V_per_m2": 42.8, "asymmetry": 0.03, "Vzz_axis": "along b", "isotope": "197Au", "quadrupole_coupling_size_MHz": 566, "highest_NQR_line_MHz": 283}, "Si1": {"Vzz_1e21_V_per_m2": 1.49, "asymmetry": 0.63}, "Si2": {"Vzz_1e21_V_per_m2": 1.77, "asymmetry": 0.19}}}, "structure": {"cell": {"a": 8.45, "b": 9.748, "c": 14.563}, "sites": [["Ba", "8h", 0, 0.2478, 0], ["Sr", "8f", 0.25, 0.25, 0.25], ["Au", "8i", 0, 0, 0.3314], ["Si", "8i", 0, 0, 0.1636], ["Si", "16n", 0.2457, 0, 0.0827]], "relaxed_in": "r²SCAN", "starting_structure": "a calculated one from the Open Quantum Materials Database"}, "ground_state": {"method": "r²SCAN", "program": "dft", "energy_above_hull_meV_per_atom": 6, "magnetic_order": "none"}, "notes_on_the_results": {"notes": ["By Löwdin's projections in the DFT code, Au's d orbitals hold 9.58 electrons, and dxy + dx²−y² − (dxz + dyz)/2 − dz² is −0.07, with z along the axis of Vzz. These counts move charge from anions to cations, so they compare only between sites with like neighbours, and to about 0.03 electron. A positive imbalance makes Vzz more positive, but uneven p orbitals, which aren't counted, often outweigh it.", "The gradient at Au is less sure than the known error says. Those of linear gold(I) were 11 to 38% too small, and those of square-planar gold(III) up to 1.9 mm/s off, most of all where the measured one is near zero.", "At Ba, Sr, Si1 and Si2, a coarser mesh of k-points may change the gradient by up to a quarter, or by 0.04 × 10²¹ V/m² where it is small."]}, "run_times": {"this_property": ["r²SCAN single point with electric field gradients (12 atoms, 720 k-points): 91 s on 4 vCPUs (Intel Xeon).", "r²SCAN single point with electric field gradients on a coarser k-mesh as a check (12 atoms, 288 k-points): 41 s on 4 vCPUs (Intel Xeon).", "r²SCAN single point (12 atoms, 288 k-points): 13 s on 16 vCPUs (AMD EPYC).", "Together these used 12 vCPU-minutes."]}}